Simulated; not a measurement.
{"formula": "ZnIn2Se2S2", "space_group": "P1", "property": "dielectric response", "method": {"name": "r²SCAN perturbation theory for the field, and r²SCAN+rVV10 finite displacements for the vibrations, at 0 K", "program": "dft", "known_error": "In our tests against measurements, in r²SCAN, electronic permittivities of main-group and closed-shell compounds were typically 4% too high (65 crystals), and static ones under 20 were 4% off (85, mostly measured at room temperature)."}, "notes": ["The indices and the reflectance, at normal incidence, hold well below the gap and above the vibrations, and the polarisability is by Clausius and Mossotti's relation. A single permittivity is a mean over directions, and the single index and the reflectance follow from the mean electronic permittivity. The principal indices are listed lowest first, and the birefringence is their spread.", "Tensors have x along a and y in the plane of a and b, and a Born tensor is that of the atom at its site's listed position, with a row for each direction of the field. An element's sites are numbered in the structure's order.", "The listed frequencies are harmonic, at Γ and transverse, with each degenerate set given once. Stability away from Γ wasn't calculated.", "The static permittivity is for a cell that keeps its shape, so it leaves out any part from a piezoelectric strain.", "The remaining notes are on the crystal's structure and ground state.", "The gap in r²SCAN+rVV10 is typically 20 to 30% too narrow, by our tests."], "structure": {"cell": {"a": 5.554, "b": 5.603, "c": 6.878, "alpha": 113.34, "beta": 113.83, "gamma": 89.97}, "sites": [["Zn", "1a", 0, 0, 0], ["In", "1a", 0.5019, 0.4864, 0.0034], ["In", "1a", 0.7421, 0.2404, 0.5018], ["Se", "1a", 0.1322, 0.6447, 0.7328], ["Se", "1a", 0.9236, 0.8591, 0.2698], ["S", "1a", 0.3499, 0.3689, 0.2528], ["S", "1a", 0.6189, 0.0925, 0.7507]], "relaxed_in": "r²SCAN+rVV10", "starting_structure": "a calculated one from the Open Quantum Materials Database"}, "values": {"static_permittivity": 9.6, "electronic_permittivity": 6.23, "ionic_permittivity": 3.37, "refractive_index": 2.5, "principal_refractive_indices": [2.48, 2.492, 2.517], "birefringence": 0.036, "reflectance_below_the_gap": 0.183, "electronic_polarisability_Å3_per_formula_unit": 26.8, "static_permittivity_tensor": [[9.28, 0.01, 0.05], [0.01, 9.39, 0.26], [0.05, 0.26, 10.1]], "electronic_permittivity_tensor": [[6.17, 0.01, 0.02], [0.01, 6.26, -0.07], [0.02, -0.07, 6.27]], "born_charges_e": [{"site": "Zn", "mean": 2.04, "tensor": [[2.1, 0.39, -0.04], [-0.4, 2.13, 0.02], [-0.08, -0.02, 1.88]]}, {"site": "In1", "mean": 2.81, "tensor": [[2.88, -0.55, 0.05], [0.56, 2.9, 0.03], [0.08, 0.01, 2.67]]}, {"site": "In2", "mean": 2.83, "tensor": [[2.59, 0.19, 0], [-0.19, 2.58, -0.02], [0.02, 0.09, 3.33]]}, {"site": "Se1", "mean": -1.73, "tensor": [[-1.76, 0.41, -0.4], [0.42, -1.65, -0.45], [-0.41, -0.41, -1.78]]}, {"site": "Se2", "mean": -1.75, "tensor": [[-1.65, -0.43, 0.31], [-0.4, -1.8, -0.43], [0.3, -0.4, -1.82]]}, {"site": "S1", "mean": -2.1, "tensor": [[-2.01, -0.4, -0.46], [-0.41, -2.15, 0.51], [-0.33, 0.44, -2.13]]}, {"site": "S2", "mean": -2.1, "tensor": [[-2.14, 0.39, 0.53], [0.42, -2.01, 0.34], [0.41, 0.28, -2.15]]}], "infrared_active_frequencies_cm-1": [73, 74, 83, 95, 96, 118, 165, 193, 198, 206, 209, 213, 229, 246, 292, 304, 310, 318], "permittivity_that_each_adds": [0.09, 0.09, 0.07, 0.04, 0.05, 0.46, 0.03, 0.41, 0.19, 0.19, 0.25, 0.39, 0.04, 0.13, 0.42, 0.26, 0.25, 0.02], "other_optical_frequencies_cm-1": [], "highest_polar_longitudinal_frequency_cm-1": 340}, "ground_state": {"method": "r²SCAN+rVV10", "program": "dft", "energy_above_hull_meV_per_atom": 18, "magnetic_order": "none"}, "notes_on_the_results": {"notes": ["Of the 3.37 that the ions add to the mean permittivity, 0.46 comes from the vibration at 118 cm⁻¹ (kinetic energy 55% In, 27% S and 10% Zn), 0.42 from that at 292 cm⁻¹ (87% S) and 0.41 from that at 193 cm⁻¹ (68% Se, 16% Zn and 13% In). The polar vibrations' mean frequency, weighted by what each adds and taken over inverse squares, is 167 cm⁻¹. That leaves out those under 74 cm⁻¹, which together add only 0.09.", "The lowest optical vibration's kinetic energy is 52% In, 31% Se and 11% Zn, and the highest one's 91% S."]}, "run_times": {"this_property": ["r²SCAN+rVV10 finite-difference Γ-point phonons with their ground state (7 atoms, 96 k-points): 3.0 min on 16 vCPUs (Intel Xeon).", "r²SCAN DFPT permittivity and Born charges with their ground state (7 atoms, 96 k-points, 294-point k-mesh for the density and further k-points of its own for the field's response): 67 s on 16 vCPUs (AMD EPYC).", "Together these used 65 vCPU-minutes."]}}